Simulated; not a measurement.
{"formula": "InAl7N8", "space_group": "Cm", "property": "a dopant's or impurity's charge states, levels and formation energy", "of": {"defect": "C on Al's site", "site": ["Al", "4b", 0.2497, 0.2528, 0.5039]}, "series": ["Guests on Al's site in InAl7N8 (Cm)", "C on Al's site in different crystals"], "results": {"r²SCAN": {"method": {"name": "r²SCAN supercell at one k-point, searched from several starting structures in PBEsol, corrected for its size, and set against HSE06's band edges, with the energies of the states that are stable or nearly so from a larger supercell of 128 atoms", "program": "VASP 6.6.1 for the supercells and the alignment of the band edges, and our DFT code for the host's permittivities, gap in HSE06 and competing phases, with our own scripts for the search, the relaxations and the size correction", "known_error": "As it's run here, 16 levels of single donors were 0.12 eV from measured ones on average, or 39% of their mean depth. It gave no value for 4 more, which may be the harder ones. The tests of the method as it's run here weren't blind: the calculation, and our rules for which values count, were refined after results on those cases had been seen, though nothing was fitted to them. With earlier builds and no larger supercell, a blind test missed our pass mark on 20 donors, whose depths were 0.15 eV from measured ones on average (75% of the mean depth). Formation energies were checked only for 8 interstitial 3d metals in Si, and were 0.43 eV (16%) from measured ones on average, and mostly too low.", "formation_energies": "They are VASP's, all lowered by 0.08 eV, which is our DFT code's difference from it on single points at a charge of +1, each with its own elements. That is because VASP's PAW files here are lighter."}, "values": {"host_band_gap_in_HSE06_eV": 4.53, "stable_charges": [1, 0, -1], "transition_levels": [{"charges": "+1/0", "above_valence_band_eV": 3.3, "below_conduction_band_eV": 1.23}, {"charges": "0/-1", "above_valence_band_eV": 3.94, "below_conduction_band_eV": 0.59}], "formation_energy_with_fermi_level_at_valence_band_top_eV": {"+1": 1.1, "0": 4.4, "-1": 8.34, "-2": 13.23, "-3": 18.07}, "formation_energy_with_fermi_level_in_mid_gap_eV": 3.37, "growth_for_these_energies": {"chemical_potentials_from_elements_at_0_K_eV": {"C": 0.0, "Al": -3.06}, "in_equilibrium_with": ["the phases into which the crystal would decompose, in its place", "elemental C", "elemental In", "solid InN from the Materials Project", "solid AlN from the Materials Project"]}, "unpaired_electrons": {"+1": 0, "0": 1, "-1": 0}}, "bader_charges": {"method": "Bader's partition of r²SCAN's density in our DFT code, on VASP's structures and spins, in units of e. They are usually much smaller than formal charges.", "by_the_cell's_charge": {"+1": {"guest": 1.24, "atom_that_it_replaces": 2.5, "nearest_neighbours": [{"element": "N", "count": 3, "mean_charge": -1.73, "in_the_perfect_crystal": -2.34}]}, "0": {"guest": 0.9, "atom_that_it_replaces": 2.5, "nearest_neighbours": [{"element": "N", "count": 3, "mean_charge": -1.82, "in_the_perfect_crystal": -2.34}]}, "−1": {"guest": 0.5, "atom_that_it_replaces": 2.5, "nearest_neighbours": [{"element": "N", "count": 2, "mean_charge": -1.8, "in_the_perfect_crystal": -2.26}]}}}, "second_code": {"method": "Our DFT code repeated the stable states in r²SCAN as single points on VASP's structures and spins, with its own PAW files and its own energies of the elements. It then searched each for a lower electronic state, with the spin free and the atoms held. The structures, the band edges, any change in a larger supercell and any hydrogen-like estimate are taken from the first calculation, so those aren't checked.", "levels_above_valence_band": {"(+1/0)": {"VASP_eV": 3.3, "dft_eV": 3.37, "difference_as_percent_of_the_gap": 1.6}, "(0/−1)": {"VASP_eV": 3.94, "dft_eV": 3.93, "difference_as_percent_of_the_gap": -0.3}}, "formation_energy_from_the_elements_in_mid_gap": {"VASP_eV": 6.51, "dft_eV": 6.43, "difference_as_percent": -1.3}, "search_by_charge": {"+1": "It found no state more than 0.05 eV lower.", "0": "It found no state more than 0.05 eV lower.", "−1": "It found no state more than 0.05 eV lower."}}, "g0w0": {"method": "Our DFT code ran G₀W₀ from r²SCAN, without spin–orbit coupling, on the host's own cell, with a k-mesh of 3×3×3, and on the defect's closed shells, with the supercell's 64 sites and one k-point. A closed shell's quasiparticle gives the level with the atoms held, and our own code corrects that for the cell's size, taking its charge as a point. VASP's energy of the relaxation that follows is added where an electron leaves, and subtracted where one arrives. A level that takes several electrons at once is the mean of its steps. These levels weren't converged in the cell's size or checked against measurements, and a d or f level can depend strongly on the functional from which G₀W₀ starts.", "host's_gap_eV": 5.17, "levels": {"(+1/0)": {"r²SCAN's_level_as_percent_of_HSE06's_gap": 73, "G₀W₀'s_level_above_its_valence_band_eV": 3.63, "as_percent_of_its_gap": 70, "steps": [{"from_charge": 1, "to_charge": 0, "G₀W₀'s_level_with_the_atoms_held_eV": 4.3, "r²SCAN's_relaxation_energy_eV": 0.66, "change_in_a_larger_supercell_eV": -0.01}]}, "(0/−1)": {"r²SCAN's_level_as_percent_of_HSE06's_gap": 87, "G₀W₀'s_level_above_its_valence_band_eV": 4.1, "as_percent_of_its_gap": 79, "steps": [{"from_charge": -1, "to_charge": 0, "G₀W₀'s_level_with_the_atoms_held_eV": 2.25, "r²SCAN's_relaxation_energy_eV": 1.74, "change_in_a_larger_supercell_eV": 0.11}]}}}}, "HSE06": {"method": {"name": "HSE06 supercell at one k-point, with the atoms relaxed from where r²SCAN left them after a search in PBEsol, and corrected for its size, with r²SCAN's changes of energy in a larger supercell of 128 atoms", "program": "Our DFT code, after the semilocal runs in VASP 6.6.1, with our own scripts for the search, the relaxations and the size correction", "known_error": "As it's run here, 19 levels of single donors were 0.10 eV from measured ones on average, or 32% of their mean depth. It gave no value for 1 more, which may be the harder ones. The tests of the method as it's run here weren't blind: the calculation, and our rules for which values count, were refined after results on those cases had been seen, though nothing was fitted to them. With an earlier build of VASP, no larger supercell and the atoms held, a blind test missed our pass mark on 20 donors, whose depths were 0.13 eV from measured ones on average (59% of the mean depth)."}, "values": {"host_band_gap_eV": 4.54, "stable_charges": [1, 0, -1], "transition_levels": [{"charges": "+1/0", "above_valence_band_eV": 3.35, "below_conduction_band_eV": 1.19}, {"charges": "0/-1", "above_valence_band_eV": 3.91, "below_conduction_band_eV": 0.63}], "capture_of_a_carrier": {"charge_before": 0, "captures": "hole", "zero_phonon_line_eV": 3.35, "relaxation_energy_eV": 0.78, "mean_phonon_energy_meV": 99, "huang_rhys_factor": 7.9, "classical_barrier_to_nonradiative_capture_eV": 2.1, "emission_peak_if_radiative_eV": 2.57, "emission_width_at_300_K_eV": 0.67}}}, "DD-RSH-CAM": {"method": {"name": "DD-RSH-CAM supercell at one k-point, with the atoms relaxed from where r²SCAN left them after a search in PBEsol, and corrected for its size, with r²SCAN's changes of energy in a larger supercell of 128 atoms", "program": "Our DFT code, after the semilocal runs in VASP 6.6.1, with our own scripts for the search, the relaxations and the size correction", "known_error": "As it's run here, 20 levels of single donors were 0.15 eV from measured ones on average, or 50% of their mean depth, and mostly too deep. The tests of the method as it's run here weren't blind: the calculation, and our rules for which values count, were refined after results on those cases had been seen, though nothing was fitted to them. With an earlier build of VASP, no larger supercell and the atoms held, a blind test missed our pass mark on 17 donors, whose depths were 0.19 eV from measured ones on average (79% of the mean depth)."}, "values": {"host_band_gap_eV": 5.22, "stable_charges": [1, 0, -1], "transition_levels": [{"charges": "+1/0", "above_valence_band_eV": 3.95, "below_conduction_band_eV": 1.27}, {"charges": "0/-1", "above_valence_band_eV": 4.3, "below_conduction_band_eV": 0.91}], "capture_of_a_carrier": {"charge_before": 0, "captures": "hole", "zero_phonon_line_eV": 3.95, "relaxation_energy_eV": 0.83, "mean_phonon_energy_meV": 100, "huang_rhys_factor": 8.3, "classical_barrier_to_nonradiative_capture_eV": 2.94, "emission_peak_if_radiative_eV": 3.12, "emission_width_at_300_K_eV": 0.69}}}}, "formation_energy_from_the_elements_in_mid_gap": {"about": "The guest comes from its element at 0 K, and any atom that it replaces returns to its own, so no compound limits their chemical potentials. The Fermi level is in the middle of HSE06's gap, and each method has its own lowest charge there. The elements have r²SCAN's structures and magnetic orders in each method, but for weak moments and moves worth under 0.05 eV, and any change that r²SCAN found in a larger supercell is added in each. Unless it's noted otherwise, the r²SCAN and rev-vdW-DF2 values are VASP's, shifted by our DFT code's difference from it on single points in r²SCAN. The HSE06 value comes from the same code and supercells as its levels, with no dispersion forces. The rev-vdW-DF2 value comes from single points in VASP on r²SCAN's structures and spins, at each charge within 0.5 eV of the lowest in r²SCAN. HSE06's and rev-vdW-DF2's formation energies haven't been checked against measurements.", "r²SCAN": {"program": "VASP, shifted towards our DFT code", "charge": 1, "energy_eV": 6.43}, "HSE06": {"program": "our DFT code", "charge": 1, "energy_eV": 6.36, "by_charge_with_fermi_level_at_valence_band_top_eV": {"+1": 4.09, "0": 7.44, "−1": 11.35}}, "rev-vdW-DF2": {"program": "VASP, shifted towards our DFT code", "charge": 1, "energy_eV": 5.9}, "agreement": {"on_the_sign": "they agree", "spread_eV": 0.53, "spread_as_percent_of_the_mean_size": 9}}, "explaining_quantities": {"about": "These are for the first supercell, and the charges that came out stable, except those whose energy is only an estimate. Each functional relaxes from the last one's structure, and stops once it's predicted to gain under 8 meV more (16 in r²SCAN, after its first step), so distances may be a few hundredths of an Å off its own minimum, or still the last one's. One k-point can split bonds that should be equal, by as much as 6% for a soft centre in a narrow gap, and so a splitting of that size doesn't show a real distortion. A guest's move off its site may be false too. Orbitals are Kohn–Sham ones at the supercell's one k-point, which misses the band edges, and count from that functional's own valence-band top with no correction for the cell's charge, so they aren't transition levels. The nearest atoms needn't all be bonded.", "host_band_edges_on_r²SCAN's_structure_with_the_mean_potentials_aligned": {"r²SCAN": {"valence_band_top_eV": 0.0, "conduction_band_bottom_eV": 3.81}, "HSE06": {"valence_band_top_eV": -0.63, "conduction_band_bottom_eV": 3.9}}, "host_static_permittivity_in_r²SCAN_principal_values": [8.3, 8.3, 9.5], "r²SCAN": {"moments_and_shares": "within VASP's atomic spheres", "nearest_atoms_of_the_replaced_atom_Å": {"N": [1.86, 1.87, 1.92, 1.92]}, "by_charge": {"+1": {"nearest_atoms_Å": {"N": [1.4, 1.41, 1.44, 2.69]}, "guest_off_its_site_Å": 0.56, "largest_move_of_a_host_atom_Å": 0.4, "the_cell's_moment_μB": 0, "highest_filled_orbital": {"eV": 0.57, "percent_on_the_guest": 0}, "lowest_empty_orbital": {"eV": 3.3, "percent_on_the_guest": 50}}, "0": {"nearest_atoms_Å": {"N": [1.45, 1.46, 1.49], "Al": [2.64]}, "guest_off_its_site_Å": 0.66, "largest_move_of_a_host_atom_Å": 0.36, "the_cell's_moment_μB": 1, "moment_on_the_guest_μB": 0.43, "highest_filled_orbital": {"eV": 2.67, "percent_on_the_guest": 51}, "lowest_empty_orbital": {"eV": 4.51, "percent_on_the_guest": 12}}, "-1": {"nearest_atoms_Å": {"N": [1.39, 1.4], "Al": [2.15, 2.19]}, "guest_off_its_site_Å": 1.18, "largest_move_of_a_host_atom_Å": 0.31, "the_cell's_moment_μB": 0, "highest_filled_orbital": {"eV": 1.72, "percent_on_the_guest": 33}, "lowest_empty_orbital": {"eV": 4.04, "percent_on_the_guest": 39}}}}, "HSE06": {"moments_and_shares": "Hirshfeld's and Voronoi's, in our DFT code", "nearest_atoms_of_the_replaced_atom_Å": {"N": [1.86, 1.87, 1.92, 1.92]}, "by_charge": {"+1": {"nearest_atoms_Å": {"N": [1.39, 1.4, 1.43], "Al": [2.72]}, "guest_off_its_site_Å": 0.58, "largest_move_of_a_host_atom_Å": 0.42, "the_cell's_moment_μB": 0, "highest_filled_orbital": {"eV": 0.55, "percent_on_the_guest": 1}, "lowest_empty_orbital": {"eV": 4.21, "percent_on_the_guest": 38}}, "0": {"nearest_atoms_Å": {"N": [1.45, 1.46, 1.49], "Al": [2.63]}, "guest_off_its_site_Å": 0.66, "largest_move_of_a_host_atom_Å": 0.36, "the_cell's_moment_μB": 1, "moment_on_the_guest_μB": 0.49, "highest_filled_orbital": {"eV": 2.85, "percent_on_the_guest": 43}, "lowest_empty_orbital": {"eV": 5.22, "percent_on_the_guest": 22}}, "-1": {"nearest_atoms_Å": {"N": [1.38, 1.4], "Al": [2.15, 2.2]}, "guest_off_its_site_Å": 1.17, "largest_move_of_a_host_atom_Å": 0.31, "the_cell's_moment_μB": 0, "highest_filled_orbital": {"eV": 1.72, "percent_on_the_guest": 32}, "lowest_empty_orbital": {"eV": 4.96, "percent_on_the_guest": 33}}}}, "DD-RSH-CAM": {"moments_and_shares": "Hirshfeld's and Voronoi's, in our DFT code", "nearest_atoms_of_the_replaced_atom_Å": {"N": [1.86, 1.87, 1.92, 1.92]}, "by_charge": {"+1": {"nearest_atoms_Å": {"N": [1.39, 1.39, 1.42], "Al": [2.7]}, "guest_off_its_site_Å": 0.6, "largest_move_of_a_host_atom_Å": 0.43, "the_cell's_moment_μB": 0, "highest_filled_orbital": {"eV": 0.6, "percent_on_the_guest": 1}, "lowest_empty_orbital": {"eV": 5.24, "percent_on_the_guest": 35}}, "0": {"nearest_atoms_Å": {"N": [1.45, 1.46, 1.49], "Al": [2.63]}, "guest_off_its_site_Å": 0.66, "largest_move_of_a_host_atom_Å": 0.36, "the_cell's_moment_μB": 1, "moment_on_the_guest_μB": 0.51, "highest_filled_orbital": {"eV": 2.97, "percent_on_the_guest": 42}, "lowest_empty_orbital": {"eV": 6.08, "percent_on_the_guest": 7}}, "-1": {"nearest_atoms_Å": {"N": [1.37, 1.39], "Al": [2.16, 2.2]}, "guest_off_its_site_Å": 1.18, "largest_move_of_a_host_atom_Å": 0.35, "the_cell's_moment_μB": 0, "highest_filled_orbital": {"eV": 1.8, "percent_on_the_guest": 33}, "lowest_empty_orbital": {"eV": 5.92, "percent_on_the_guest": 23}}}}}, "structure": {"host": {"relaxed_in": "r²SCAN", "relaxed_by": "our DFT code", "cell": {"a": 10.17, "b": 6.315, "c": 7.464, "beta": 132.77}, "sites": [["In", "2a", 0, 0, 0], ["Al", "2a", 0.0872, 0, 0.6678], ["Al", "2a", 0.5008, 0, 0.0076], ["Al", "2a", 0.5767, 0, 0.6676], ["Al", "4b", 0.2497, 0.2528, 0.5039], ["Al", "4b", 0.3373, 0.2498, 0.1753], ["N", "2a", 0.2086, 0, 0.0022], ["N", "2a", 0.277, 0, 0.6695], ["N", "2a", 0.6919, 0, 0.0059], ["N", "2a", 0.7506, 0, 0.6437], ["N", "4b", 0.0273, 0.2674, 0.1858], ["N", "4b", 0.439, 0.2528, 0.5054]], "starting_structure": "an ordered model of a disordered alloy, made by putting other elements into a structure from the Materials Project or the Crystallography Open Database and relaxing it with the learned potential PET-OMat"}, "defect_in_r²SCAN": {"supercell_vectors_Å": [[-5.07, 6.315, 5.478], [5.07, 6.315, -5.478], [-5.1, 6.315, -5.481]], "the_16_nearest_atoms_from_the_guest_by_charge_Å": {"+1": [["N", -0.66, -0.27, -1.21], ["N", -0.68, 0.91, 0.83], ["N", 1.4, -0.31, 0.18], ["N", -0.75, -2.24, 1.28], ["Al", -0.11, 2.73, 0.21], ["Al", -0.14, 1.19, -2.48], ["Al", 2.36, -0.46, -1.6], ["Al", 2.41, 1.18, 1.2], ["Al", -2.69, -0.46, -1.45], ["N", -0.81, 2.6, -1.49], ["In", -0.13, 1.02, 2.94], ["In", -0.14, -2.04, -2.38], ["Al", -2.75, 1.04, 1.12], ["Al", 2.15, -2.07, 1.16], ["N", 1.77, 1.13, -2.47], ["N", 1.77, 2.71, 0.29]], "0": [["N", -0.71, -0.33, -1.22], ["N", -0.74, 0.9, 0.88], ["N", 1.42, -0.39, 0.23], ["Al", -0.15, 2.62, 0.26], ["Al", -0.18, 1.09, -2.41], ["N", -0.79, -2.37, 1.35], ["Al", 2.34, -0.52, -1.53], ["Al", 2.37, 1.07, 1.21], ["N", -0.84, 2.54, -1.46], ["Al", -2.68, -0.54, -1.41], ["In", -0.17, 0.93, 2.95], ["Al", -2.73, 0.96, 1.17], ["In", -0.18, -2.1, -2.31], ["N", 1.74, 2.63, 0.33], ["N", 1.75, 1.06, -2.43], ["Al", 2.09, -2.13, 1.19]], "-1": [["N", -0.62, -0.78, -0.97], ["N", -0.67, 0.45, 1.14], ["Al", 0.24, 2.09, 0.47], ["Al", 0.22, 0.65, -2.08], ["N", -0.51, 2.14, -1.23], ["N", 2.41, -1.0, 0.59], ["Al", -2.51, -1.03, -1.16], ["Al", -2.56, 0.5, 1.46], ["N", 2.13, 2.14, 0.61], ["N", 2.15, 0.56, -2.16], ["In", 0.2, 0.47, 3.13], ["Al", 2.79, -1.01, -1.2], ["In", 0.19, -2.49, -2.02], ["Al", 2.83, 0.54, 1.46], ["N", -0.45, -2.83, 1.62], ["N", -3.1, -1.1, 0.62]]}}}, "notes": {"on all the methods": ["Charges from +1 to −3 were calculated, in a supercell of 64 atoms whose images lie 9.8 Å apart. There, at one mean-value k-point, away from Γ, VASP relaxed 124 defect structures with PBEsol, and then, with r²SCAN, the best at each charge that the defect held. A relaxation stops, often at its first step in the second functional, once it is predicted to gain under 4 meV more in the first or 8 meV in the second (16 after its first step), and that gain is counted. One that runs out of steps may have up to 50 meV left. The size correction (after Kumagai and Oba) uses a static permittivity of 8.3 to 9.5 by axis. Of the structures in PBEsol, 40 began from random distortions on the reported site, at charges of +1, 0, −1 and −2. Where PBEsol left other forms near the best there, the lowest few were relaxed in r²SCAN too. Last, six in PBEsol began from the best structure of a nearby charge. That stage, with its finds carried to nearby charges, lowered the first supercell's own state by 0.18 eV at +1. Each of three sites of Al had its own search through the charges. The numbers here are for the site Al4, on which the defect costs least in r²SCAN, to within 0.05 eV, at a charge of 0. Of the five sites that Al has, only three were calculated.", "The levels on the other sites are only for information, and are from r²SCAN's energies in the first supercell, counted from HSE06's valence-band top. On Al5 it costs 0.16 eV more in mid-gap, and has (+1/0) at 3.23 eV; (0/−1) at 3.74 eV; (−1/−2) at 4.29 eV. On Al1 it costs 0.87 eV more in mid-gap, and has (+1/0) at 3.10 eV; (0/−1) at 3.93 eV.", "Only the nearest neighbours are listed, so longer bonds may be left out.", "An element's sites are numbered in the order in which the structure lists them.", "Every value leaves out spin–orbit coupling, which in r²SCAN hardly changes the host's gap.", "The host was relaxed with its symmetry kept. On a coarser k-mesh that both codes took, VASP's gap with the supercell's PAW files differs from our DFT code's in HSE06 by −0.011 eV (−0.2%), and in DD-RSH-CAM by −0.041 eV (−0.8%). The conduction-band bottom is set by our DFT code's gap, so depths below it from VASP's cells would change by as much against VASP's own.", "DD-RSH-CAM's share of exact exchange comes from the electronic permittivity in r²SCAN, and wasn't made self-consistent. Fitted to the screening in the random-phase approximation on r²SCAN's bands, its inverse range is 1.43 Å⁻¹.", "The search can still miss a lower structure. In 91 settled defects of a random sample, twelve further random starting structures at each charge that they held lowered the least energy at some Fermi level by over 0.1 eV in 11, in r²SCAN's first supercell. The median of those falls was 0.4 eV (17% of the gap), and the largest 1.9 eV. Counting unstable charges too, 27 of 424 states fell by over 0.1 eV. This record's values include no such further random structures.", "At a charge of +1, the stage with random starts replaced the search's earlier state, for a gain of under 0.5 eV. That earlier state didn't go on to any larger supercell or hybrid, where it could be the lower. ", "To scale any error here, 0.1 eV is 2.2% of this crystal's gap in HSE06. The tests and other runs of ours that the methods' notes cite mostly used earlier builds of the programs."], "on r²SCAN": ["Aligned by the mean electrostatic potential, HSE06's valence-band top lies 0.63 eV below r²SCAN's, and its conduction-band bottom 0.09 eV above r²SCAN's, whose gap is 3.81 eV with the supercell's settings. Unless it is said below, a deep level stays put while those edges move, so its depth changes by that edge's shift.", "With r²SCAN, VASP also relaxed the states that are stable or nearly so in a larger supercell, of 128 atoms whose images lie 12.0 Å apart, and corrected them likewise. That changed their energies by +0.06 eV at +1, +0.05 eV at 0, +0.16 eV at −1 and +0.24 eV at −2. The results include those changes, while the structures and the relaxation that follows a capture are the first cell's. Any other charge takes the change of the nearest one that was repeated. Counting from the valence-band top, the first cell alone gave (+1/0) at 3.30 eV; (0/−1) at 3.83 eV. A still larger cell might move (0/−1) by up to as much again, either way.", "At a charge of +1, it has 3 N at 1.40 to 1.44 Å, where Al had 4 N at 1.86 to 1.92 Å (of which 1 N is now 2.69 Å away), and lies 0.6 Å off the site. At a charge of 0, with one unpaired electron and 73% of the atoms' spin on one C, it has 3 N at 1.45 to 1.49 Å, where Al had 4 N at 1.86 to 1.92 Å (of which 1 N is now 2.84 Å away), and lies 0.7 Å off the site. At a charge of −1, it has 2 N at 1.39 Å, where Al had 4 N at 1.86 to 1.92 Å (of which 2 N are now 2.67 to 3.29 Å away), and lies 1.2 Å off the site.", "At a charge of −3 it or the atoms near it can rearrange, but the best such structure that was found misses being stable by 0.67 eV where it comes nearest: it has 2 N at 1.32 to 1.37 Å, where Al had 4 N at 1.86 to 1.92 Å (of which 2 N are now 2.94 to 3.65 Å away), and lies 1.5 Å off the site, and one N atom has moved 1.0 Å off its site.", "By these energies the crystal can't form from N₂ at 1000 K and 1 bar (−1.03 eV for N), so, of the growths that its competing phases allow, the one that needs the least of that gas is taken, whether or not it is the best. These energies put the crystal 45 meV per atom above its competing phases of other formulas, so it is taken as level with them, which narrows the chemical potentials' range or fixes them.", "At a charge of 0 the defect can capture a hole from the valence-band top, which frees 3.30 eV. Of that relaxation, 0.24 eV is the correction for the cell's size, mostly for the ions' polarisation beyond it. The motion and its forces are only those within the cell. By the forces that set off that motion, the phonons' mean energy is 96 meV, and so the Huang–Rhys factor is 7.1. That makes the band 0.60 eV wide at half its height in the cold, and 0.62 eV at 300 K. The two states' parabolas cross 2.5 eV up, which is the classical barrier to capture without light. Any error in HSE06's gap passes into these energies. Stiff modes rule the phonons' mean energy, so the Huang–Rhys factor is a lower bound. In our tests of an earlier version of this method in GaN, emission peaks were 0.15 to 0.9 eV too low, or 4 to 26% of its gap.", "The size correction reaches 2.4 eV in the first supercell, so the energy at a charge of −3 is less sure. HSE06 often makes so wide a gap too narrow, by a few tenths of an eV or, in the widest, by over 2 eV, so levels may lie further from one edge or both than is given, and one just inside the true gap may be missed. The edges' error also passes into the formation energies of charged states, and of those with a shallow or localised carrier.", "The chemical potentials rest on energies at 0 K in r²SCAN, by our DFT code, of the elements, the host and any competing phases, each relaxed within its symmetry and searched for lower magnetic states in small cells. Those phases were picked from lists of known and predicted crystals by earlier calculations and learned potentials' estimates, so one may have been missed. Unmeasured cells that seem to be only the host with a little of the guest weren't counted."], "on HSE06": ["Our DFT code then relaxed the perfect cell and five of the defect's structures in HSE06, on the same lattice. The perfect cell's atoms moved by up to 0.01 Å, which gained 0.01 eV, and the defect's structures were given the same moves beforehand. The valence-band top and the gap of 4.54 eV are HSE06's by our DFT code for the crystal's own cell, whose atoms were relaxed likewise, but on a k-mesh and with its symmetry kept. That widened the gap by 0.01 eV.", "At each structure's end our DFT code searched for a lower electronic state, with the net spin free. The atoms were held in that search, so it can miss a state that is lower only once they have moved. For the states that count it found none more than 0.03 eV lower.", "With r²SCAN, VASP also relaxed the states that are stable or nearly so in a larger supercell, of 128 atoms whose images lie 12.0 Å apart, and corrected them likewise. That changed their energies by +0.06 eV at +1, +0.05 eV at 0, +0.16 eV at −1 and +0.24 eV at −2. HSE06 wasn't run in that cell, and its energies at those charges are given the same changes. A still larger cell might move a level by up to as much again, either way. Any other charge takes the change of the nearest one that was repeated.", "As the Fermi level rises through the gap, the defect's charge goes from +1 to 0, then −1. (+1/0) lies 3.35 eV above the valence-band top and 1.19 eV below the conduction-band bottom. (0/−1) lies 3.91 eV above the valence-band top and 0.63 eV below the conduction-band bottom.", "Counting from the valence-band top, the study from r²SCAN's energies, in HSE06's gap of 4.53 eV on r²SCAN's structure, has (+1/0) at 3.30 eV; (0/−1) at 3.94 eV.", "At a charge of +1, it has 3 N at 1.39 to 1.43 Å, where Al had 4 N at 1.86 to 1.92 Å (of which 1 N is now 2.73 Å away), and lies 0.6 Å off the site. At a charge of 0, with one unpaired electron and 49% of the atoms' spin on one C, it has 3 N at 1.45 to 1.49 Å, where Al had 4 N at 1.86 to 1.92 Å (of which 1 N is now 2.85 Å away), and lies 0.7 Å off the site. At a charge of −1, it has 2 N at 1.39 Å, where Al had 4 N at 1.86 to 1.92 Å (of which 2 N are now 2.68 to 3.29 Å away), and lies 1.2 Å off the site.", "At a charge of −3 it can rearrange, but the best such structure that was found misses being stable by 0.36 eV where it comes nearest: it has 2 N at 1.31 to 1.36 Å, where Al had 4 N at 1.86 to 1.92 Å (of which 2 N are now 2.96 to 3.67 Å away), and lies 1.5 Å off the site, and one N atom has moved 1.1 Å off its site.", "The defect's own relaxation in HSE06 gained 0.02 eV at +1, 0.01 eV at 0, 0.01 eV at −1, 0.02 eV at −2 and 0.03 eV at −3.", "At a charge of 0 the defect can capture a hole from the valence-band top, which frees 3.35 eV. The atoms then move, by 0.9 amu^½ Å in mass-weighted distance, and give 0.78 eV to phonons, so the emission peaks at 2.57 eV. Of that relaxation, 0.23 eV is the correction for the cell's size, mostly for the ions' polarisation beyond it. The motion and its forces are only those within the cell. By the forces that set off that motion, the phonons' mean energy is 99 meV, and so the Huang–Rhys factor is 7.9. That makes the band 0.65 eV wide at half its height in the cold, and 0.67 eV at 300 K. The two states' parabolas cross 2.1 eV up, which is the classical barrier to capture without light. Any error in HSE06's gap passes into these energies. Stiff modes rule the phonons' mean energy, so the Huang–Rhys factor is a lower bound. This hybrid's light, as it's calculated here, wasn't checked against measurement.", "HSE06 often makes so wide a gap too narrow, by a few tenths of an eV or, in the widest, by over 2 eV, so levels may lie further from one edge or both than is given, and one just inside the true gap may be missed."], "on DD-RSH-CAM": ["Our DFT code then relaxed the perfect cell and five of the defect's structures in DD-RSH-CAM, on the same lattice. The perfect cell's atoms moved by up to 0.01 Å, which gained 0.01 eV, and the defect's structures were given the same moves beforehand. The valence-band top and the gap of 5.22 eV are DD-RSH-CAM's by our DFT code for the crystal's own cell, whose atoms were relaxed likewise, but on a k-mesh and with its symmetry kept. That widened the gap by 0.01 eV. DD-RSH-CAM's share of exact exchange falls from 100% at short range to 22% at long range, which is the inverse of the crystal's electronic permittivity, and is half way between at 0.3 Å.", "At each structure's end our DFT code searched for a lower electronic state, with the net spin free. The atoms were held in that search, so it can miss a state that is lower only once they have moved. For the states that count it found none more than 0.03 eV lower.", "With r²SCAN, VASP also relaxed the states that are stable or nearly so in a larger supercell, of 128 atoms whose images lie 12.0 Å apart, and corrected them likewise. That changed their energies by +0.06 eV at +1, +0.05 eV at 0, +0.16 eV at −1 and +0.24 eV at −2. DD-RSH-CAM wasn't run in that cell, and its energies at those charges are given the same changes. A still larger cell might move a level by up to as much again, either way. Any other charge takes the change of the nearest one that was repeated.", "As the Fermi level rises through the gap, the defect's charge goes from +1 to 0, then −1. (+1/0) lies 3.95 eV above the valence-band top and 1.27 eV below the conduction-band bottom. (0/−1) lies 4.30 eV above the valence-band top and 0.91 eV below the conduction-band bottom.", "Counting from the valence-band top, the study from r²SCAN's energies, in HSE06's gap of 4.5 eV, has (+1/0) at 3.30 eV; (0/−1) at 3.94 eV. That puts (+1/0) 1.23 eV and (0/−1) 0.59 eV below HSE06's conduction-band bottom.", "At a charge of +1, it has 3 N at 1.39 to 1.42 Å, where Al had 4 N at 1.86 to 1.92 Å (of which 1 N is now 2.79 Å away), and lies 0.6 Å off the site. At a charge of 0, with one unpaired electron and 51% of the atoms' spin on one C, it has 3 N at 1.45 to 1.49 Å, where Al had 4 N at 1.86 to 1.92 Å (of which 1 N is now 2.87 Å away), and lies 0.7 Å off the site. At a charge of −1, it has 2 N at 1.38 Å, where Al had 4 N at 1.86 to 1.92 Å (of which 2 N are now 2.74 to 3.33 Å away), and lies 1.2 Å off the site.", "At a charge of −3 it can rearrange, but the best such structure that was found misses being stable by 0.07 eV where it comes nearest: it has 2 N at 1.30 to 1.36 Å, where Al had 4 N at 1.86 to 1.92 Å (of which 2 N are now 3.00 to 3.69 Å away), and lies 1.5 Å off the site, and one N atom has moved 1.1 Å off its site.", "The defect's own relaxation in DD-RSH-CAM gained 0.05 eV at +1, 0.01 eV at 0, 0.04 eV at −1, 0.03 eV at −2 and 0.06 eV at −3.", "At a charge of 0 the defect can capture a hole from the valence-band top, which frees 3.95 eV. The atoms then move, by 1.0 amu^½ Å in mass-weighted distance, and give 0.83 eV to phonons, so the emission peaks at 3.12 eV. Of that relaxation, 0.24 eV is the correction for the cell's size, mostly for the ions' polarisation beyond it. The motion and its forces are only those within the cell. By the forces that set off that motion, the phonons' mean energy is 100 meV, and so the Huang–Rhys factor is 8.3. That makes the band 0.68 eV wide at half its height in the cold, and 0.69 eV at 300 K. The two states' parabolas cross 2.9 eV up, which is the classical barrier to capture without light. Any error in DD-RSH-CAM's gap passes into these energies. Stiff modes rule the phonons' mean energy, so the Huang–Rhys factor is a lower bound. This hybrid's light, as it's calculated here, wasn't checked against measurement."]}, "run_times": ["HSE06 single point, with a search for lower states, in our DFT code, 2 runs (64 atoms): 204 to 257 s each on 8 vCPUs (Intel Xeon).", "HSE06 relaxation, with a search for lower states, in our DFT code, 6 runs (64 atoms): 150 to 340 s each on 8 vCPUs (Intel Xeon).", "HSE06 band edges of the host in our DFT code (16 atoms): 20 s on 16 vCPUs (AMD EPYC).", "HSE06 relaxation of the host's own cell in our DFT code (16 atoms): 82 s on 8 vCPUs (Intel Xeon).", "HSE06 band edges of the host in our DFT code (16 atoms): 69 s on 8 vCPUs (Intel Xeon).", "DD-RSH-CAM single point, with a search for lower states, in our DFT code, 2 runs (64 atoms): 74 to 163 s each on 8 vCPUs (AMD EPYC).", "DD-RSH-CAM relaxation, with a search for lower states, in our DFT code, 6 runs (64 atoms): 249 to 633 s each on 8 vCPUs (AMD EPYC, Intel Xeon).", "DD-RSH-CAM band edges of the host in our DFT code (16 atoms): 29 s on 16 vCPUs (AMD EPYC).", "DD-RSH-CAM relaxation of the host's own cell in our DFT code (16 atoms): 123 s on 8 vCPUs (Intel Xeon).", "DD-RSH-CAM band edges of the host in our DFT code (16 atoms): 55 s on 8 vCPUs (Intel Xeon).", "HSE06 single point of a reference in our DFT code, 2 runs (1 to 4 atoms): 12 to 26 s each on 8 vCPUs (AMD EPYC).", "r²SCAN single point, with a search for lower states, in our DFT code, 4 runs (64 atoms): 29 to 74 s each on 8 vCPUs (AMD EPYC, Intel Xeon).", "r²SCAN single point of a reference in our DFT code, 2 runs (1 to 4 atoms): 3 to 4 s each on 8 vCPUs (AMD EPYC).", "G₀W₀ of the host in our DFT code (16 atoms): 14 s on 16 vCPUs (AMD EPYC).", "G₀W₀ of a doped supercell in our DFT code, 2 runs (64 atoms): 62 to 115 s each on 16 vCPUs (Intel Xeon)."]}